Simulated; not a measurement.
{"formula": "Cu2HfTe2Se", "space_group": "C2/m", "property": "Bader charges", "method": {"name": "r²SCAN, with Bader's analysis of the density", "program": "our DFT code", "known_error": "In our tests on over 100 crystals, our DFT code's and VASP's mean charges of an element differed by 0.01 e in the median, and by about 0.3 e at most, in perchlorates, where our DFT code's match a calculation with all the electrons."}, "notes": ["Sites are numbered by element in the order of the structure's list, and are given only where an element's atoms differ by 0.05 e or more.", "A Bader charge is not an oxidation state: in a salt it's usually smaller, and in an alloy it also counts how the atoms share the space.", "Our own script averages the atoms' charges, and gives any maximum of the density on a bond between two like atoms of a non-metal or metalloid to those atoms.", "The values leave out spin–orbit coupling.", "The remaining notes are on the crystal's structure and ground state.", "r²SCAN puts Cu's and Ag's filled d levels too high, so such a compound's gap is typically 0.6 to 1.1 eV too narrow, and can close."], "structure": {"cell": {"a": 19.885, "b": 4.021, "c": 7.238, "beta": 98.39}, "sites": [["Cu", "4i", 0.0451, 0, 0.1569], ["Cu", "4i", 0.287, 0, 0.5761], ["Hf", "4i", 0.3579, 0, 0.9488], ["Te", "4i", 0.2498, 0, 0.2166], ["Te", "4i", 0.419, 0, 0.6294], ["Se", "4i", 0.083, 0, 0.854]], "relaxed_in": "r²SCAN", "starting_structure": "a calculated one from the Open Quantum Materials Database"}, "values": {"mean_charges_e": {"Cu": 0.16, "Hf": 1.86, "Te": -0.63, "Se": -0.93}, "charges_of_unlike_sites_e": {"Cu1": 0.19, "Cu2": 0.14, "Te1": -0.76, "Te2": -0.5}, "mean_basin_volumes_Å3": {"Cu": 14.8, "Hf": 14.4, "Te": 34.3, "Se": 30.5}}, "ground_state": {"method": "r²SCAN", "program": "our DFT code", "energy_above_hull_meV_per_atom": 14, "magnetic_order": "none"}, "run_times": {"this_property": ["Our DFT code, r²SCAN single point with Bader charges (12 atoms, 135 k-points): 50 s on 4 vCPUs (AMD EPYC)."]}}